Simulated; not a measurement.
{"formula": "HoAgSe2", "space_group": "I4_1md", "property": "band gap", "method": {"name": "HSE06, without phonons or spin–orbit coupling", "program": "our DFT code", "known_error": "In our tests on 80 compounds of Cu or Ag, HSE06 missed the measured gap by 0.35 eV on average, and was usually too narrow."}, "notes": ["Real 4f levels can lie within the gap, and absorb light below it.", "Coordinates of k are in the reciprocal axes of the conventional cell.", "The remaining notes are on the crystal's structure and ground state.", "A real form can lie above another if it is made at high pressure or temperature. DFT can also misrank two forms, as r²SCAN puts rutile above anatase, and hcp Co above bcc.", "Ho is calculated as trivalent, with its 4f electrons held in the core, so their moment and levels are left out. Its PAW file is pslibrary's, regenerated with an added f projector that was set by agreement with VASP."], "structure": {"cell": {"a": 5.634, "c": 12.289}, "sites": [["Ag", "4a", 0, 0, 0], ["Ho", "4a", 0, 0, 0.4646], ["Se", "4a", 0, 0, 0.2311], ["Se", "4a", 0, 0, 0.6946]], "relaxed_in": "r²SCAN", "starting_structure": "a calculated one from the Materials Project"}, "values": {"band_gap_eV": 1.43, "gap_type": "indirect", "valence_top_at": "zone-boundary point k = (0.5, 0.5, 0)", "conduction_bottom_at": "Γ", "least_direct_gap_eV": 2.54, "least_direct_gap_at": "Γ"}, "ground_state": {"method": "r²SCAN", "program": "our DFT code", "energy_above_hull_meV_per_atom": 35, "band_gap_eV": 0.98, "magnetic_order_without_4f_moments": "none"}, "notes_on_the_results": {"notes": ["The remaining notes are on the crystal's structure and ground state.", "The crystal lies 35 meV per atom above another structure of this formula, one built by analogy with a form of HoAgTe₂, in space group P-42_1m."]}, "run_times": {"this_property": ["Our DFT code, HSE06 single point with band energies (8 atoms, 75 k-points, bands at 4 k-points): 81 s on 16 vCPUs (AMD EPYC)."]}}